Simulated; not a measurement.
{"molecule": "Ge(SH)2", "what": "The cross section and rate for the ionisation of bis(sulfanyl)germanium by electrons, with its polarisability, in the gas", "formula": "H2GeS2", "ligands": {"SH": "sulfanyl"}, "about": "Each species is calculated as one molecule in vacuum, in its lowest form found. Molecules are chosen to fill series, and some have never been made.", "series": ["The ions of M(SH)2, in the gas", "The ions of GeX2, in the gas", "The ions of Ge(SH)ₙ, in the gas"], "method": {"structure": "The lowest form found of the neutral, a singlet, from starts that the learned potential OrbMol-v2 proposed. It was relaxed in ωB97X-D3(BJ), in PySCF.", "cross_section": "The binary-encounter-Bethe (BEB) model of Kim and Rudd (Phys. Rev. A 50, 3954), a formula with no fitted constant, on the binding and kinetic energies of Hartree–Fock orbitals from PySCF 2.15.1. Those are in def2-TZVP. The level with the largest share (95%) of the orbital that ωB97X-D3(BJ)'s ion lacks is moved to ωB97M-V's vertical ionisation energy, as is any that lies above that, and the others keep Hartree–Fock's energies, which are often too deep. The rates depend strongly on those levels, so they're rougher than the peak. It's the total over all the ions that a collision gives, but leaves out excitation followed by autoionisation. Orbitals of like energies are listed together. Atoms beyond Ne have that basis uncontracted, and SBKJC core potentials, after Huo and Kim (Chem. Phys. Lett. 319, 576). Ionisation from those cores is left out.", "on_G₀W₀'s_levels": "The same sum, on ωB97X-D3(BJ)'s orbitals in that basis, with their binding energies from PySCF's G₀W₀ (density-fitted, by analytic continuation), and with no level moved. Each estimates a band of the photoelectron spectrum, without spin–orbit coupling, though beyond about 20 eV a real band often breaks up into satellites. Levels that DFT puts deeper than 40 eV only keep DFT's energies, and are marked so. A level's make-up is Löwdin's, in the free atoms' orbitals.", "dipole_and_polarisability": "ωB97M-V without its VV10 term, in PySCF, with all electrons in x2c-TZVPPall and diffuse functions. The polarisability is the electronic part alone, from the dipole in small static fields."}, "checks_against_measurements": ["On 13 measured peak cross sections of main-group molecules (etchants, CO2 and halides of Si, Ga, Ge and Sn), BEB on Hartree–Fock's levels is off by a mean of 1.54 Å² (20.6%), and it misses the limits that were set beforehand (20% in values, 50% in their differences, and 85% of those with the right sign). Its mean signed error is -9.8%, and its largest is 3.71 Å². Its differences between related molecules are 38% off, and 10 of the 11 that are clearly not zero have the right sign. On those 13, BEB on G₀W₀'s levels is off by 22.7%, and misses the limits too. On 7 more (alcohols, oxides of nitrogen and C2H2), which are too few to judge, the two are off by 12.5% and 20.6%, or 16.1% and 19.5% with a rough value for SiMe4.", "The rates, and the cross sections away from the peak, aren't checked.", "On 240 measured photoelectron bands up to 20 eV, of 50 small closed-shell molecules with no metal (matched in order), G₀W₀ is off by a mean of 0.24 eV (1.6%) and at most 1.0 eV, which passes the limit of 3% that was set beforehand. On 58 measured first bands of closed shells, many with heavy atoms, G₀W₀ is off by a mean of 0.15 eV (1.3%) and at most 0.5 eV, which passes the limit of 3% that was set beforehand. Radicals' aren't checked.", "On 16 measured polarisabilities (of hydrides, halides, three metallocenes and OsO4), ωB97M-V is off by a mean of 0.31 Å³ (3.6%), which passes the limit of 6% that was set beforehand, as do its trends. It had no case like this one, so this counts as unchecked."], "vertical_ionisation_energy_eV": {"ωB97M-V": 9.28, "PBE0-D3(BJ)": 9.19, "r²SCAN-D4": 9.15, "B2GP-PLYP-D3(BJ)": 9.23, "CCSD(T)": 9.33}, "Hartree–Fock_orbitals_[binding_eV,kinetic_eV,electrons]": [[9.4, 15.4, 2, "moved to the ionisation energy"], [10.1, 18.2, 2], [11.2, 15.4, 2], [12.0, 18.0, 2], [14.2, 19.7, 2], [14.9, 15.3, 2], [17.8, 13.8, 2], [25.9, 12.1, 2], [26.9, 10.3, 2]], "BEB_cross_section_Å²": {"10 eV": 0.166, "12 eV": 1.09, "15 eV": 2.99, "20 eV": 5.98, "30 eV": 9.44, "50 eV": 11.6, "70 eV": 11.5, "100 eV": 10.6, "200 eV": 7.81, "500 eV": 4.31, "1000 eV": 2.54}, "its_peak": {"eV": 58, "Å²": 11.7}, "BEB_rate_coefficient_for_Maxwellian_electrons_m³_per_s": {"kT = 2 eV": {"value": 5.4e-16, "with_the_methods'_highest_and_lowest_ionisation_energies": [5.3e-16, 5.7e-16]}, "kT = 3 eV": {"value": 3.9e-15, "with_the_methods'_highest_and_lowest_ionisation_energies": [3.9e-15, 4e-15]}, "kT = 5 eV": {"value": 2.2e-14, "with_the_methods'_highest_and_lowest_ionisation_energies": [2.2e-14, 2.3e-14]}, "kT = 10 eV": {"value": 9.9e-14, "with_the_methods'_highest_and_lowest_ionisation_energies": [9.9e-14, 1e-13]}}, "on_G₀W₀'s_levels": {"G₀W₀_levels_[binding_eV,kinetic_eV,electrons,make-up]": [[9.4, 16.1, 2, "42% S 3p, 32% Ge 4p"], [9.7, 18.5, 2, "99% S 3p"], [10.8, 15.3, 2, "81% S 3p"], [11.5, 18.0, 2, "76% S 3p"], [13.5, 19.9, 2, "56% S 3p, 27% H 1s"], [14.1, 15.5, 2, "53% S 3p"], [16.5, 13.7, 2, "42% Ge 4s, 38% S 3p"], [22.2, 12.3, 2, "71% S 3s"], [23.3, 10.2, 2, "64% S 3s"]], "BEB_cross_section_Å²": {"10 eV": 0.2, "12 eV": 1.3, "15 eV": 3.42, "20 eV": 6.63, "30 eV": 10.4, "50 eV": 12.6, "70 eV": 12.5, "100 eV": 11.4, "200 eV": 8.34, "500 eV": 4.58, "1000 eV": 2.7}, "its_peak": {"eV": 56, "Å²": 12.7}, "BEB_rate_coefficient_for_Maxwellian_electrons_m³_per_s": {"kT = 2 eV": 6.1e-16, "kT = 3 eV": 4.4e-15, "kT = 5 eV": 2.5e-14, "kT = 10 eV": 1.1e-13}, "agreement": "Its first level, at 9.36 eV, is 1% above ωB97M-V's vertical ionisation energy. Its peak is 8% above that on Hartree–Fock's levels, and its rate at kT = 3 eV is 13% above theirs."}, "in_ωB97M-V": {"dipole_moment_D": 2.04, "mean_polarisability_Å³": 11.8}, "atoms_in_ωB97X-D3(BJ)_Å": "Ge 0.000 0.000 0.000; S 2.202 0.240 0.137; H 2.445 -1.053 -0.118; S -0.396 2.142 0.425; H -1.726 2.002 0.341", "run_times": ["ωB97X-D3(BJ) relaxations of a neutral species, with its vibrations, and its single points in four functionals and with spin–orbit coupling, and its ions at that structure, its Hartree–Fock orbitals and its dipole in small fields, in PySCF (5 atoms): 339 s on 4 vCPUs (AMD EPYC).", "ωB97X-D3(BJ) single points of a neutral and its cation, with the neutral's Hartree–Fock orbitals and G0W0 levels, in PySCF (5 atoms): 29 s on 4 vCPUs (Intel Xeon)."]}